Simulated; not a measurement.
{"material": "amorphous SiO₂/largely crystalline HfO₂ with an oxide layer of 50% Ag and 50% Mg", "family": "dipole layers between amorphous silica and largely crystalline hafnia", "design": {"dopant": "Mg", "codopant": "Ag", "share": 50}, "added_cations_1e14_per_cm2": {"Ag": 3.63, "Mg": 3.63}, "method": "Learned potentials made this structure. NEP89 quenched the two films, and PET-MAD relaxed them, and then, with every mass set to 25 u, melted the middle of the stack at 5000 K, held it at 3200 K for 4.5 ps, cooled it to 1400 K in 9 ps and then to 100 K, and relaxed it. r²SCAN at 500 eV (PAW, Γ point, dipole correction) then relaxed it for up to 12 steps, towards 0.12 eV/Å. Atoms tagged 0 stayed where the potentials put them, and those tagged 2 moved as one body. The undoped stacks' and crystalline oxides' values were calculated beforehand in the DFT code, with the same PAW files. A threshold shift is the vacuum step of a blank, which is the same stack with a layer of HfO₂, less this stack's.", "check_against_measurements": "This method missed its check: for six elements, differences between mean shifts were 0.32 V off, where 0.25 was allowed and predicting no change gives 0.44. That supports a large change's direction, and not its size. The other quantities are unchecked. No measured shift was compared for Ag.", "limits": "There is no silicon channel, gate metal or fixed charge, and the layer was put at the interface by hand. The potentials have no explicit long-range electrostatics. PET-MAD's energies favour large dipoles more than r²SCAN's do, so it probably exaggerates differences between layers. The slab's free faces can set its gap. The melt's height is fixed by an assumed volume for each oxide, which the added thickness mostly repeats.", "note": "This is one small glass. Its step scatters from glass to glass by 0.6 to 1.2 V, depending on the layer, so only the mean of many is a prediction. A state's shares are as the DFT code divides it among the atoms, and another division would give other shares.", "zero_of_the_shifts": "The blank only adds HfO₂ to HfO₂, which should shift nothing, yet its vacuum step lies 0.26 ± 0.05 V from that of the stack with no layer, for an unknown cause. So the zero of these shifts is unsure by about that much, and those from the blank were mostly more negative than the measured ones.", "threshold_shift_of_all_cells_V": {"mean": -0.776, "standard_error": 0.081, "cells": 123, "mean_from_the_stack_with_no_layer": -0.506}, "r2SCAN": {"vacuum_step_hafnia_less_silica_eV": -0.892, "slab_gap_eV": 3.089, "highest_filled_state_shares": {"O": 0.38, "Si": 0.02, "Hf": 0.0, "Mg": 0.01, "Ag": 0.59}, "lowest_empty_state_shares": {"O": 0.47, "Si": 0.07, "Hf": 0.0, "Mg": 0.05, "Ag": 0.41}, "threshold_shift_V": -0.969, "largest_force_left_eV_per_angstrom": 0.047, "dopants": {"Ag": {"effective_coordination_number": 3.27, "oxygen_bond_angstrom": 2.328, "share_of_its_oxygens_on_Si": 1.0, "share_of_its_oxygens_on_Hf": 0.0}, "Mg": {"effective_coordination_number": 3.97, "oxygen_bond_angstrom": 2.021, "share_of_its_oxygens_on_Si": 0.64, "share_of_its_oxygens_on_Hf": 0.5}}, "Si_O_Si_bridges": 40, "oxygens_on_one_Si": 16, "O_O_bonds": 0}, "structure_from_the_learned_potentials": {"cell_angstrom": [10.5, 10.5, 28.0], "elements": "O O O O Si O Si O O O O O Si O O Si Si Si O Si Si O O O Si O Si O O Si O O O Si O O O O O Si Si O O Si O O O O O Si Si O O O O O O Si Si O Si O O O Si Si O O Si O O Si O Hf Hf O O O O O O O O O O O O Hf O O Hf Hf O O O Hf Hf O O Hf O Hf Hf O Hf Hf Hf Hf O O Hf O Hf O O O O O O O O O O Hf O O O O Hf Hf Hf Hf O O O O Hf O Hf O O Hf O O Mg Ag Mg O Ag O Mg O Mg O Ag Ag O O", "tags": "01001111001000010100011011110001001000001110110010001011111100011010110121211222221112211222122211121112112111222212111121112122211212222221211111111111111111", "positions_angstrom": [[7.958, 3.794, 7.574], [6.241, 8.783, 9.985], [5.118, 6.359, 5.273], [9.864, 5.05, 6.023], [3.044, 9.224, 9.632], [0.905, 3.392, 9.887], [5.009, 5.093, 13.051], [6.128, 10.304, 12.232], [9.252, 0.925, 7.725], [0.346, 1.408, 5.592], [5.626, 4.212, 14.276], [6.62, 9.999, 7.587], [1.799, 3.466, 8.536], [5.679, 4.941, 7.362], [5.818, 0.955, 5.414], [9.982, 5.689, 13.412], [1.825, 1.175, 6.269], [7.064, 9.642, 11.09], [1.164, 7.209, 6.48], [4.845, 2.131, 5.965], [5.746, 4.946, 5.73], [6.271, 3.535, 9.617], [5.878, 2.345, 11.863], [1.703, 10.051, 6.275], [0.903, 0.323, 11.265], [3.459, 4.722, 12.648], [8.481, 7.045, 11.439], [8.26, 3.442, 11.36], [5.318, 7.782, 7.603], [0.31, 5.913, 7.054], [3.46, 8.271, 5.928], [0.994, 1.794, 11.918], [8.858, 8.914, 8.754], [5.643, 9.071, 8.536], [3.462, 7.887, 10.4], [2.117, 8.838, 8.354], [7.311, 4.863, 5.265], [4.976, 3.59, 5.213], [1.847, 2.175, 7.557], [2.095, 8.552, 6.755], [9.159, 7.408, 9.245], [10.456, 7.316, 13.56], [7.903, 0.262, 10.222], [9.296, 1.217, 6.095], [8.549, 5.985, 12.623], [3.294, 3.758, 9.141], [4.357, 10.012, 8.854], [9.771, 6.56, 8.08], [7.863, 6.659, 9.953], [6.4, 3.652, 8.046], [5.002, 7.804, 6.003], [8.697, 2.614, 5.519], [9.973, 7.378, 10.69], [8.28, 0.032, 5.546], [10.446, 0.319, 9.928], [8.976, 9.579, 14.3], [0.465, 4.829, 12.408], [9.103, 0.011, 9.098], [6.083, 1.265, 13.071], [5.146, 6.589, 13.773], [6.719, 10.214, 5.95], [3.318, 1.574, 5.692], [5.481, 2.404, 7.475], [1.042, 9.44, 14.695], [10.347, 8.996, 13.698], [8.514, 4.124, 6.077], [2.364, 10.334, 10.622], [6.064, 8.851, 5.325], [6.72, 3.597, 11.192], [7.894, 8.487, 11.891], [1.253, 4.799, 7.787], [2.112, 8.718, 15.657], [6.396, 2.371, 20.963], [9.114, 9.429, 18.625], [7.86, 2.368, 22.356], [9.735, 10.198, 16.815], [2.725, 1.494, 16.658], [1.142, 5.871, 20.966], [1.143, 9.376, 20.963], [1.145, 2.374, 20.973], [9.118, 9.384, 20.765], [3.907, 7.625, 22.722], [5.326, 1.05, 19.245], [5.187, 2.178, 17.037], [2.496, 7.14, 18.661], [6.713, 4.117, 22.785], [3.87, 9.385, 20.767], [4.37, 0.697, 15.833], [5.238, 3.907, 19.108], [3.905, 4.123, 22.733], [5.283, 7.619, 21.256], [7.865, 5.868, 22.355], [7.41, 10.394, 17.986], [1.468, 7.624, 22.775], [9.121, 2.372, 20.774], [5.277, 0.621, 21.255], [6.72, 2.369, 18.39], [1.771, 9.313, 17.174], [7.419, 1.394, 13.959], [0.027, 0.624, 21.258], [10.104, 5.372, 17.658], [6.125, 8.786, 17.611], [3.133, 9.082, 18.823], [6.718, 7.619, 22.781], [5.923, 5.612, 15.695], [8.049, 0.381, 15.601], [7.865, 9.373, 22.352], [3.65, 2.204, 18.578], [10.32, 0.485, 19.162], [2.427, 0.601, 19.006], [2.615, 5.871, 22.352], [6.392, 9.37, 20.966], [2.614, 2.372, 22.36], [9.153, 4.123, 22.729], [2.599, 3.938, 18.638], [1.461, 0.621, 22.784], [9.7, 4.86, 14.771], [6.066, 7.59, 16.042], [10.201, 7.694, 19.028], [6.224, 10.056, 15.656], [9.152, 0.621, 22.73], [7.709, 7.769, 18.435], [4.374, 5.444, 16.81], [9.244, 3.882, 16.496], [6.71, 0.621, 22.781], [0.123, 2.529, 16.817], [3.903, 0.624, 22.729], [1.464, 4.125, 22.787], [0.03, 7.624, 21.253], [0.893, 0.823, 17.456], [8.488, 5.888, 18.655], [0.029, 4.121, 21.261], [4.377, 9.803, 17.493], [9.12, 5.874, 20.769], [9.157, 7.625, 22.722], [3.872, 5.869, 20.769], [2.614, 9.376, 22.35], [3.87, 2.376, 20.774], [5.277, 4.118, 21.26], [7.911, 2.244, 16.63], [6.394, 5.867, 20.97], [3.737, 5.512, 18.644], [4.981, 7.789, 19.064], [4.738, 1.209, 13.964], [5.277, 8.456, 14.467], [2.473, 5.852, 14.277], [0.891, 6.881, 17.612], [0.304, 9.669, 12.264], [1.714, 6.925, 11.494], [3.561, 9.237, 15.101], [2.087, 3.672, 11.627], [1.82, 7.143, 15.846], [10.072, 3.164, 11.269], [8.054, 3.912, 18.765], [4.275, 1.79, 9.744], [3.662, 5.841, 9.641], [5.966, 4.951, 11.737], [7.585, 5.317, 16.747]]}, "structure_after_r2SCAN": {"cell_angstrom": [10.5, 10.5, 28.0], "elements": "O O O O Si O Si O O O O O Si O O Si Si Si O Si Si O O O Si O Si O O Si O O O Si O O O O O Si Si O O Si O O O O O Si Si O O O O O O Si Si O Si O O O Si Si O O Si O O Si O Hf Hf O O O O O O O O O O O O Hf O O Hf Hf O O O Hf Hf O O Hf O Hf Hf O Hf Hf Hf Hf O O Hf O Hf O O O O O O O O O O Hf O O O O Hf Hf Hf Hf O O O O Hf O Hf O O Hf O O Mg Ag Mg O Ag O Mg O Mg O Ag Ag O O", "tags": "01001111001000010100011011110001001000001110110010001011111100011010110121211222221112211222122211121112112111222212111121112122211212222221211111111111111111", "positions_angstrom": [[7.958, 3.794, 7.574], [6.263, 8.781, 9.973], [5.118, 6.359, 5.273], [9.864, 5.05, 6.023], [3.066, 9.231, 9.611], [0.86, 3.344, 9.822], [5.182, 5.133, 12.881], [6.214, 10.271, 12.24], [9.252, 0.925, 7.725], [0.346, 1.408, 5.592], [5.851, 4.242, 14.066], [6.62, 9.999, 7.587], [1.799, 3.466, 8.536], [5.679, 4.941, 7.362], [5.818, 0.955, 5.414], [10.168, 5.674, 13.306], [1.825, 1.175, 6.269], [7.119, 9.603, 11.077], [1.164, 7.209, 6.48], [4.845, 2.131, 5.965], [5.746, 4.946, 5.73], [6.283, 3.49, 9.591], [6.091, 2.328, 11.762], [1.703, 10.051, 6.275], [0.975, 0.333, 11.2], [3.65, 4.718, 12.449], [8.522, 7.006, 11.427], [8.407, 3.524, 11.212], [5.318, 7.782, 7.603], [0.31, 5.913, 7.054], [3.46, 8.271, 5.928], [1.074, 1.782, 11.882], [8.858, 8.914, 8.754], [5.643, 9.071, 8.536], [3.51, 7.908, 10.384], [2.117, 8.838, 8.354], [7.311, 4.863, 5.265], [4.976, 3.59, 5.213], [1.847, 2.175, 7.557], [2.095, 8.552, 6.755], [9.164, 7.41, 9.241], [10.672, 7.274, 13.46], [7.961, 0.24, 10.239], [9.296, 1.217, 6.095], [8.674, 5.977, 12.633], [3.252, 3.739, 9.277], [4.357, 10.012, 8.854], [9.771, 6.56, 8.08], [7.882, 6.64, 9.947], [6.4, 3.652, 8.046], [5.002, 7.804, 6.003], [8.697, 2.614, 5.519], [9.994, 7.379, 10.67], [8.28, 0.032, 5.546], [10.508, 0.309, 9.871], [9.224, 9.497, 14.208], [0.61, 4.85, 12.248], [9.14, 0.007, 9.093], [6.31, 1.284, 12.988], [5.364, 6.63, 13.548], [6.719, 10.214, 5.95], [3.318, 1.574, 5.692], [5.481, 2.404, 7.475], [1.361, 9.4, 14.471], [10.587, 8.945, 13.586], [8.514, 4.124, 6.077], [2.437, 10.381, 10.568], [6.064, 8.851, 5.325], [6.864, 3.616, 11.11], [7.895, 8.426, 11.898], [1.253, 4.799, 7.787], [2.465, 8.717, 15.426], [6.838, 2.355, 20.712], [9.495, 9.401, 18.375], [8.303, 2.352, 22.104], [10.123, 10.2, 16.593], [3.073, 1.502, 16.493], [1.585, 5.855, 20.715], [1.585, 9.36, 20.711], [1.588, 2.358, 20.721], [9.561, 9.368, 20.514], [4.349, 7.609, 22.47], [5.764, 1.045, 18.994], [5.523, 2.198, 16.831], [2.867, 7.134, 18.446], [7.155, 4.1, 22.534], [4.312, 9.369, 20.515], [4.696, 0.69, 15.669], [5.695, 3.938, 18.863], [4.347, 4.107, 22.481], [5.725, 7.603, 21.005], [8.307, 5.852, 22.103], [7.795, 10.293, 17.632], [1.91, 7.608, 22.523], [9.563, 2.356, 20.522], [5.719, 0.605, 21.004], [7.061, 2.446, 18.169], [2.151, 9.314, 16.944], [7.702, 1.381, 13.782], [0.469, 0.608, 21.006], [10.501, 5.387, 17.426], [6.494, 8.721, 17.33], [3.5, 9.082, 18.608], [7.16, 7.603, 22.53], [6.314, 5.645, 15.435], [8.352, 0.366, 15.453], [8.308, 9.357, 22.1], [4.02, 2.202, 18.361], [10.702, 0.459, 18.934], [2.816, 0.585, 18.811], [3.057, 5.855, 22.1], [6.834, 9.354, 20.715], [3.056, 2.356, 22.109], [9.595, 4.107, 22.477], [3.042, 3.964, 18.412], [1.903, 0.605, 22.533], [9.963, 4.801, 14.635], [6.515, 7.62, 15.702], [10.585, 7.678, 18.775], [6.51, 10.085, 15.418], [9.594, 0.604, 22.479], [8.084, 7.756, 18.209], [4.797, 5.549, 16.583], [9.58, 3.834, 16.388], [7.152, 0.605, 22.529], [0.479, 2.506, 16.624], [4.345, 0.608, 22.477], [1.907, 4.109, 22.535], [0.472, 7.608, 21.002], [1.256, 0.81, 17.247], [8.906, 5.914, 18.426], [0.471, 4.105, 21.009], [4.759, 9.768, 17.302], [9.562, 5.858, 20.518], [9.599, 7.609, 22.471], [4.315, 5.853, 20.518], [3.056, 9.36, 22.099], [4.312, 2.36, 20.523], [5.719, 4.102, 21.009], [8.23, 2.236, 16.429], [6.836, 5.851, 20.718], [4.157, 5.564, 18.412], [5.376, 7.718, 18.813], [4.959, 1.337, 13.852], [5.631, 8.515, 14.165], [2.692, 5.798, 14.092], [1.281, 6.869, 17.379], [0.415, 9.622, 12.135], [1.795, 6.896, 11.411], [3.901, 9.249, 14.875], [2.251, 3.704, 11.379], [2.188, 7.142, 15.631], [10.193, 3.156, 11.316], [8.566, 3.885, 18.478], [4.376, 1.776, 9.841], [3.812, 5.847, 9.655], [6.134, 5.001, 11.567], [7.918, 5.339, 16.569]]}, "run_times": ["melt and quench of 2 cells with the learned potential PET-MAD, 64 runs (158 atoms): 2,712 to 5,168 s each on 4 vCPUs (AMD EPYC, Intel Xeon).", "r²SCAN relaxation, 124 runs (158 atoms): 103 to 993 s each on 16 vCPUs (AMD EPYC, Intel Xeon).", "HSE06 single point, 3 runs (158 atoms): 887 to 1,082 s each on 16 vCPUs (Intel Xeon)."]}